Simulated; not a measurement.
{"formula": "NaNbSe2", "space_group": "P6_3/mmc", "property": "relaxed structure and formation energy", "method": {"name": "r²SCAN", "program": "dft", "known_error": "On compounds other than oxides and halides in our tests, it missed measured formation enthalpies by 0.06 eV per atom and volumes by 1.6% on average. Its competing phases and elements may have used one too. Put on one zero, their energies agreed within 0.13 meV per atom in nine of ten, but about one magnetic run in fifty ended in another state."}, "notes": ["A learned potential took the relaxation's first steps, and DFT finished it. No distortion of lower symmetry was looked for, except any that an order of spins or orbitals brings, so the crystal may be unstable against one.", "The hull is built from a list of measured and predicted phases of these elements, in the same method. Most of those were relaxed by a learned potential and then loosely by DFT, which in a few left the potential's cell as it was.", "In our tests the cohesive energies of 22 transition metals missed by 0.4 eV per atom on average, and a compound carries its elements' errors in proportion.", "The formation energy is relative to bcc Na, bcc Nb and trigonal Se."], "caution": "Some of these results are doubtful; see the notes after them.", "values": {"formation_energy_eV_per_atom": -1.195, "energy_above_hull_meV_per_atom": 0, "cohesive_energy_eV_per_atom": 4.34, "band_gap_eV": 0.7, "gap_is_direct": false, "least_direct_gap_eV": 1.31, "density_g_per_cm3": 5.57, "volume_Å3_per_atom": 20.42, "magnetic_order": "none", "dimensions_of_bonding": 3, "is_polar": false, "nearest_neighbours_Å": {"Nb–Se": 2.63, "Na–Se": 2.92}, "neighbours": {"Na": "6 Se at 2.92 Å [NaSe₆ octahedron, angles 75 to 105°]", "Nb": "6 Se at 2.63 Å and 6 Nb at 3.57 Å [NbSe₆ trigonal prism]", "Se": "3 Nb at 2.63 Å and 3 Na at 2.92 Å"}, "shortest_distances_of_other_pairs_Å": {"Na–Na": 3.57, "Na–Nb": 3.71}, "lowest_mixture_of_other_formulas": [{"formula": "Na2Nb3Se6", "space_group": "Cmc2_1", "share_of_atoms": 0.524, "formation_energy_eV_per_atom": -1.179, "structure_is_by_analogy": true}, {"formula": "NaNb9Se12", "space_group": "R-3", "share_of_atoms": 0.262, "formation_energy_eV_per_atom": -1.051, "structure_is_by_analogy": true}, {"formula": "Na2Se", "space_group": "Fm-3m", "share_of_atoms": 0.214, "formation_energy_eV_per_atom": -1.266, "structure_is_from": "the Materials Project"}], "energy_above_that_mixture_meV_per_atom": -31}, "measured": ["Measured: volume 20.10 Å³/atom (diffraction)."], "structure": {"cell": {"a": 3.565, "c": 14.838}, "sites": [["Na", "2a", 0, 0, 0], ["Nb", "2b", 0, 0, 0.25], ["Se", "4f", "1/3", "2/3", 0.1395]], "relaxed_in": "r²SCAN", "before_relaxation": {"source": "a calculated one from the Materials Project", "space_group": "P6_3/mmc", "cell": {"a": 3.575, "c": 14.81}, "sites": [["Na", "2a", 0, 0, 0], ["Nb", "2b", 0, 0, 0.25], ["Se", "4f", "1/3", "2/3", 0.1388]]}}, "notes_on_the_results": {"notes": ["With a gap as narrow as this crystal's, r²SCAN can put the wrong valley lowest, as it does in Ge.", "Through its 6 Se, Na shares faces with 2 Nb, edges with 6 Na, and corners with 12 Nb. Through its 6 Se, Nb shares faces with 2 Na, edges with 6 Nb, and corners with 12 Na.", "Learned potentials relaxed some other structures of this formula and put them higher, and DFT didn't calculate them. The nearest is in space group R-3m, and is estimated to lie about 145 meV per atom higher.", "The relaxed crystal is itself among the listed phases, one from the Materials Project, and the Materials Project or the COD lists a sample in its space group.", "No moments survive from a start with parallel spins.", "The band gap is indirect, from Γ to a point near k = (0.16, 0.15, 0). The least direct gap lies at H. Here k is in the reciprocal axes of the conventional cell.", "At its size, the gap in r²SCAN is typically 20 to 40% too narrow, by our tests, and can be under half the real one."]}, "run_times": {"relaxation_and_ground_state": ["The learned potential PET-MAD, first guess at the structure, which DFT may not use (8 atoms): 12 s on 4 vCPUs (AMD EPYC).", "r²SCAN single point, 3 runs (8 atoms): from 7 s (98 k-points, spin-polarised) to 11 s (432 k-points) on 4 vCPUs (AMD EPYC), summing to 26 s.", "r²SCAN relaxation (8 atoms, 128 k-points, 5 steps): 8 s on 4 vCPUs (AMD EPYC).", "r²SCAN single point with band energies, 3 runs (8 atoms, 243 k-points): from 7 s (bands at 20 k-points) to 14 s (bands at 91 k-points) on 4 vCPUs (AMD EPYC), summing to 29 s.", "Together these used 5.0 vCPU-minutes."]}}